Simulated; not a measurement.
{"formula": "CdSO3", "space_group": "P2_1/c", "property": "orbital make-up of the electronic states", "method": {"name": "r²SCAN, with Löwdin's projections of the states", "program": "our DFT code", "known_error": "In our tests on 61 crystals, our DFT code and VASP agreed within 0.05 eV on a centre and 1 point on a share nine times in ten, but another choice of orbitals often changes a share by 10 to 60% of itself, and typically moves a centre by 0.1 eV, or by 0.3 for an early metal's d and 0.7 for a metal's p."}, "notes": ["Our DFT code projects the states on free atoms' orbitals, made orthogonal by Löwdin's method, and our own script averages over energy, so counts and shares are approximate.", "A shell's centre is the mean energy of the middle 80% of its filled states, over all its element's atoms, and its marks are the means around their 10% and 90% points. Its count includes its share of the bonds, so a formally empty shell has one too.", "What a shell has below the lowest energy that is counted, as in the 2s bands of N, O and F, is left out, so its count can be short.", "In our tests against measurement (in arXiv:1505.05245 and arXiv:2007.11150), r²SCAN put the d states of Zn and Cd 1.6 to 3.2 eV too high.", "Energies are from the valence-band top, and states are counted down to −12 eV, or −17 for Cd 4d. A shell may have gaps between its marks, so its centre is a mean and needn't be a level. Weight in a distant band can pull a mark far out, and the centre too.", "The shares of the highest filled and the lowest empty state are means over any states that are degenerate with them. Those within 0.3 eV can differ, since a flatter band nearby can outweigh that state.", "The remaining notes are on the crystal's structure and ground state.", "The gap in r²SCAN is typically 20 to 30% too narrow, by our tests."], "caution": "Some of these results are doubtful; see the notes after them.", "structure": {"cell": {"a": 4.457, "b": 8.681, "c": 7.203, "beta": 95.02}, "sites": [["Cd", "4e", 0.2412, 0.2107, 0.4887], ["S", "4e", 0.265, 0.5789, 0.2852], ["O", "4e", 0.0683, 0.1089, 0.1906], ["O", "4e", 0.2972, 0.0969, 0.7733], ["O", "4e", 0.286, 0.6311, 0.0814]], "relaxed_in": "r²SCAN", "starting_structure": "a calculated one from the Materials Project"}, "values": {"filled_shells": {"Cd 4d": {"electrons_per_atom": 10.0, "centre_eV": -6.98, "lower_mark_eV": -7.8, "upper_mark_eV": -5.3}, "S 3p": {"electrons_per_atom": 2.1, "centre_eV": -5.46, "lower_mark_eV": -8.0, "upper_mark_eV": -0.7}, "O 2p": {"electrons_per_atom": 5.0, "centre_eV": -3.75, "lower_mark_eV": -8.0, "upper_mark_eV": -1.1}}, "shares_within_0.3_eV_of_the_valence_band_top_percent": {"O 2p": 60, "S 3p": 20, "Cd 4d": 2, "the rest": 18}, "shares_within_0.3_eV_of_the_conduction_band_bottom_percent": {"O 2p": 12, "S 3p": 11, "the rest": 77}, "shares_of_the_highest_filled_state_percent": {"O 2p": 62, "S 3p": 18, "Cd 4d": 3, "the rest": 18}, "shares_of_the_lowest_empty_state_percent": {"S 3p": 12, "O 2p": 9, "the rest": 79}}, "ground_state": {"method": "r²SCAN", "program": "our DFT code", "energy_above_hull_meV_per_atom": 106, "magnetic_order": "none"}, "notes_on_the_results": {"notes": ["The rest of the states lies in shells that aren't named, such as most elements' outer s, or in no orbital, as between the atoms. At the conduction-band bottom it is so large that the named shells are a poor description. Most metals' empty p shells aren't projected on, so their neighbours' counts and shares take in part of that weight."]}, "run_times": {"this_property": ["Our DFT code, r²SCAN single point with density of states (20 atoms, 72 k-points, 728-point k-mesh for the density of states): 32 s on 16 vCPUs (AMD EPYC)."]}}